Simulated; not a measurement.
{"formula": "LiYbW2O8", "space_group": "P2/c", "property": "a calculation that gave no result", "of": {"calculation": "harmonic phonons", "settings": {"functional": "r2SCAN", "listed": true}}, "method": {"name": "harmonic phonons, for the crystal as relaxed in r²SCAN", "program": "dft"}, "notes": ["The remaining notes are on the crystal's structure and ground state.", "r²SCAN binds trivalent Yb too weakly, by about 0.6 eV for each Yb atom beyond its usual error, and divalent YbCl₂ by 0.4, in our tests against measurement. It also puts Yb's filled 4f levels too high, which narrows the gap of a compound of divalent Yb or closes it.", "Beside the open 4f shell of trivalent Ce, Eu or Yb, the gap in r²SCAN usually opens at the 4f levels, and was 4 to 8 times too narrow in our tests on five oxides.", "With spin–orbit coupling a gap in r²SCAN is usually too narrow, so it needn't be nearer the real one than the gap without.", "r²SCAN can choose the wrong magnetic order, or give one to a crystal that really has none."], "caution": "The crystal's structure or ground state is in some doubt; see the notes after the results.", "structure": {"cell": {"a": 4.964, "b": 5.864, "c": 10.837, "beta": 114.72}, "sites": [["Li", "2e", 0, 0.2309, 0.25], ["Yb", "2f", 0.5, 0.8161, 0.25], ["W", "4g", 0.2654, 0.32, 0.0159], ["O", "4g", 0.1552, 0.3935, 0.5976], ["O", "4g", 0.2266, 0.1261, 0.1336], ["O", "4g", 0.2822, 0.1356, 0.8877], ["O", "4g", 0.3466, 0.4071, 0.3881]], "relaxed_in": "r²SCAN", "starting_structure": "a calculated one from the Materials Project"}, "ground_state": {"method": "r²SCAN", "program": "dft", "energy_above_hull_meV_per_atom": 0, "magnetic_order": "antiferromagnetic", "kind_of_order_is_decided_in_this_method": false}, "notes_on_the_results": {"notes": ["No spectrum is given, since one of its calculations didn't finish.", "The remaining notes are on the crystal's structure and ground state.", "The magnetic order is undecided, since the states that were compared may fill their orbitals differently.", "In its magnetic order, a distortion strains the crystal by up to 0.6% and shifts atoms by up to 0.03 Å, which is averaged out in the structure that is given.", "The ground state's band edges weren't searched for again with spin–orbit coupling, so its gap with that may be too wide."]}, "run_times": {"this_calculation": ["r²SCAN single point, 11 runs (spin-polarised): from 9.3 min (48 atoms, 120 k-points) to 3.8 h (96 atoms, 60 k-points) on 16 vCPUs, summing to 15 h.", "r²SCAN single point, 4 runs (48 atoms, 120 k-points, spin-polarised): 15 to 48 min each on 32 vCPUs (Intel Xeon), summing to 98 min.", "r²SCAN single point, with its SCF unconverged, 43 runs (spin-polarised): from 17 min (48 atoms, 120 k-points) to 3.8 h (96 atoms, 60 k-points) on 16 vCPUs, summing to 69 h.", "r²SCAN single point, unfinished (96 atoms, 60 k-points, spin-polarised): 5.0 h on 16 vCPUs (Intel Xeon).", "Together these used 1473 vCPU-hours."]}}